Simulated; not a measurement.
{"formula": "AgAl2Te3Br", "space_group": "Cm", "property": "refractive index and optical absorption", "method": {"name": "r²SCAN+rVV10 by independent particles, moved to HSE06's gap, without excitons, local fields, phonons or spin–orbit coupling", "program": "dft", "known_error": "In our tests on 54 crystals with direct gaps over 1.2 eV, it missed the refractive index measured below the gap by 3% on average, while Abbe numbers were about a quarter too high, and absorption near the edge was often only half the measured."}, "notes": ["If p, d or f levels of Te form a band edge, spin–orbit coupling mixes them, which can brighten a weak or forbidden transition, though not one that parity forbids, and can shrink the spread between polarisations.", "The onsets share the error of HSE06's gap. In our tests on 80 compounds of Cu or Ag, HSE06 missed the measured gap by 0.35 eV on average, and was usually too narrow.", "Coordinates of k are in the reciprocal axes of the conventional cell.", "The remaining notes are on the crystal's structure and ground state.", "r²SCAN+rVV10 puts Cu's and Ag's filled d levels too high, so such a compound's gap is typically 0.6 to 1.1 eV too narrow, and can close."], "caution": "Some of these results are doubtful; see the notes after them.", "structure": {"cell": {"a": 13.928, "b": 4.198, "c": 7.785, "beta": 100.01}, "sites": [["Ag", "2a", 0, 0, 0], ["Al", "2a", 0.2434, 0, 0.7239], ["Al", "2a", 0.4888, 0, 0.4761], ["Te", "2a", 0.4329, 0, 0.779], ["Te", "2a", 0.6824, 0, 0.5236], ["Te", "2a", 0.9216, 0, 0.294], ["Br", "2a", 0.2007, 0, 0.9993]], "relaxed_in": "r²SCAN+rVV10", "starting_structure": "a calculated one, made by putting other elements into a structure from the Materials Project or the Crystallography Open Database and relaxing it with the learned potential PET-OMat"}, "values": {"refractive_index_at_long_wavelengths": 2.45, "electronic_permittivity": 5.99, "refractive_index_at_589_nm": 2.65, "refractive_index_at_589_nm_by_polarisation": {"at 10° from a": 2.6, "at 20° from c": 2.65, "along b": 2.71}, "birefringence_at_long_wavelengths": 0.048, "birefringence_at_589_nm": 0.115, "abbe_number": null, "onset_of_direct_absorption_at_1_per_μm_eV": 2.46, "onset_above_band_gap_eV": 0.35, "onset_of_direct_absorption_at_10_per_μm_eV": 3.57, "direct_absorption_at_589_nm_per_μm": 0, "efficiency_of_an_ideal_solar_cell_0.5_μm_thick_by_direct_absorption_percent": 12.8}, "ground_state": {"method": "r²SCAN+rVV10", "program": "dft", "energy_above_hull_meV_per_atom": 43, "magnetic_order": "none"}, "notes_on_the_results": {"notes": ["Every transition is moved up by 0.44 eV, which makes the least direct gap 2.14 eV, as in HSE06. The band gap in HSE06 is 2.11 eV, and without phonons nothing is absorbed between the two.", "The transition across r²SCAN+rVV10's least direct gap, at the zone-boundary point k = (1, 0, 0), is weak: its Kane energy 2|p|²/m is 0.07 eV, as a mean over polarisations. The first transition at that point whose mean Kane energy is 1 eV or more lies 0.96 eV higher.", "Direct absorption that is under 1 per μm, but can still matter in a thick piece, begins at the least direct gap of 2.14 eV.", "Some polarisation reaches 1 per μm at 2.18 eV, and at 2.97 eV all of them do, a spread of 0.79 eV. The first polarisation lies along b and the last at 3° from a, 90° apart. In between, the strongest absorption falls back to 1.4 per μm, at 2.32 eV.", "Up to 9 eV, the mean ε₂, smoothed by 0.1 eV, has a peak of 11 at 4.7 eV.", "The mean index rises by 0.1689 from 656 to 486 nm, for an Abbe number of 9.8, which doesn't count, since the crystal absorbs at or near those wavelengths.", "Sunlight (AM1.5G) offers 12.3 mA/cm² above the band gap of 2.11 eV, of which a film 500 nm thick on a mirror, with no reflection at its front, absorbs 7.8. With only the radiative loss of a perfect absorber with that gap, a film's efficiency would be 12.8%.", "Spin–orbit coupling, which is left out, narrows the least direct gap by 0.10 eV, and may move the onsets by as much. The absorption at 589 nm could then be much stronger."]}, "run_times": {"this_property": ["HSE06 single point with band energies (7 atoms, 48 k-points, bands at 1 k-point): 24 s on 16 vCPUs (Intel Xeon).", "r²SCAN+rVV10 single point with independent-particle optics (7 atoms, 80 k-points, 80 bands, k·p interpolation between the k-points): 60 s on 4 vCPUs (Intel Xeon).", "r²SCAN+rVV10 single point with independent-particle optics (7 atoms, 80 k-points, 1 k-point for the optics, 15 empty bands): 44 s on 4 vCPUs (Intel Xeon).", "Together these used 13 vCPU-minutes."]}}